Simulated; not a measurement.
{"formula": "C11H12ClFN2O2", "space_group": "P-1", "property": "band gap", "method": {"name": "HSE06, without phonons or spin–orbit coupling, but for the values that name the coupling", "program": "dft", "known_error": ""}, "notes": ["HSE06's band edges were sought on its k-mesh, at points where the ground state's bands lie at or near their edges, and where its own levels pointed to a narrower gap. So a place that symmetry doesn't fix is usually taken from those bands, and is only rough.", "Coordinates of k are in the reciprocal axes of the conventional cell."], "values": {"band_gap_eV": 3.89, "gap_type": "indirect, but nearly direct", "valence_top_at": "zone-boundary point k = (0.5, 0, 0)", "conduction_bottom_at": "near k = (−0.13, 0.08, 0.17)", "least_direct_gap_eV": 3.92, "least_direct_gap_at": "zone-boundary point k = (0.5, 0, 0)", "band_gap_with_spin_orbit_eV": 3.89}, "structure": {"cell": {"a": 7.153, "b": 7.394, "c": 11.336, "alpha": 72.03, "beta": 84.59, "gamma": 71.76}, "sites": [["C", "2i", 0.0116, 0.1155, 0.1424], ["C", "2i", 0.0201, 0.2396, 0.3254], ["C", "2i", 0.0422, 0.7215, 0.7973], ["C", "2i", 0.0408, 0.6077, 0.617], ["C", "2i", 0.1557, 0.5299, 0.8563], ["C", "2i", 0.1557, 0.4182, 0.6794], ["C", "2i", 0.2129, 0.3769, 0.8011], ["C", "2i", 0.3557, 0.5075, 0.206], ["C", "2i", 0.3978, 0.5203, 0.3304], ["C", "2i", 0.4438, 0.8062, 0.6633], ["C", "2i", 0.4609, 0.2912, 0.2099], ["H", "2i", -0.0013, 0.642, 0.5214], ["H", "2i", 0.044, 0.8314, 0.9522], ["H", "2i", 0.0487, 1.005, 0.8045], ["H", "2i", 0.1715, 0.0503, 0.1389], ["H", "2i", 0.1829, 0.9447, 0.3471], ["H", "2i", 0.189, 0.0314, 0.4717], ["H", "2i", 0.2046, 0.3001, 0.6357], ["H", "2i", 0.1965, 0.5496, 0.1942], ["H", "2i", 0.3616, 0.2111, 0.2], ["H", "2i", 0.409, 0.6162, 0.1335], ["H", "2i", 0.4257, 0.7248, 0.8607], ["H", "2i", 0.4412, 0.6866, 0.5141], ["O", "2i", 0.3408, 0.9768, 0.6209], ["O", "2i", 0.3466, 0.6675, 0.3671], ["N", "2i", 0.1378, 0.0569, 0.3859], ["N", "2i", 0.4932, 0.6645, 0.6004], ["Cl", "2i", 0.3588, 0.1436, 0.883], ["F", "2i", 0.2177, 0.4891, 0.9732]], "relaxed_in": "r²SCAN+rVV10", "starting_structure": "a measured one from the Crystallography Open Database"}, "ground_state": {"method": "r²SCAN+rVV10", "program": "dft", "energy_above_hull_meV_per_atom": 235, "band_gap_eV": 3.02, "magnetic_order": "none"}, "notes_on_the_results": {"notes": ["Spin–orbit coupling doesn't change the gap in r²SCAN on this structure, and so is taken not to change HSE06's.", "The remaining notes are on the crystal's structure and ground state.", "Its volume ends 6% smaller than in the measured structure from which it began. The calculation leaves out thermal and zero-point expansion."]}, "run_times": {"this_property": ["HSE06 single point with band energies (58 atoms, 12 k-points, bands at 7 k-points): 33 s on 16 vCPUs (AMD EPYC).", "r²SCAN single point, 2 runs (58 atoms): 7 s (18 k-points) and 16 s (90 k-points) on 16 vCPUs (AMD EPYC).", "r²SCAN single point with band energies, 2 runs (58 atoms, 18 k-points): 12 s (bands at 53 k-points) and 23 s (bands at 110 k-points) on 16 vCPUs (AMD EPYC).", "r²SCAN+SOC single point with band energies (58 atoms, 18 k-points, with a search for the band edges over many further k-points): 21 s on 16 vCPUs (AMD EPYC).", "Together these used 30 vCPU-minutes.", "Of these, the runs added for a study of the band edges with spin–orbit coupling (methods run: r²SCAN, r²SCAN+SOC) used 21 vCPU-minutes.", "A calculation may also rest on runs that weren't added for it."]}}